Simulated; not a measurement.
{"formula": "EuInF6", "space_group": "Fm-3m", "property": "electric field gradients and quadrupole couplings", "method": {"name": "r²SCAN", "program": "dft", "known_error": "In our tests on 74 crystals, none a known magnet or with a U, 83 quadrupole couplings lay typically 10% from the measured ones, but small ones can be far off, and in four salts with nearly degenerate d orbitals Fe's Mössbauer splittings were mostly 1.6 to 3 times too large."}, "notes": ["The gradients are for atoms at rest. Vzz is the tensor's principal value of largest size. A coupling is the size of eQVzz/h, for the isotope's tabulated quadrupole moment Q (Stone, IAEA, INDC(NDS)-0833, 2021).", "Spin–orbit coupling is left out, which can move the gradients at and beside Eu and In. In our tests it moved some heavy elements' by next to nothing, and Bi's in Bi₂Se₃ by over half.", "The gradients are those of the magnetic state, whose order, uneven filling of the orbitals or slight distortion can give a site a gradient or an asymmetry that the structure's symmetry forbids. Where it makes a site's atoms differ, the largest is given. An NQR line leaves out the hyperfine field of that order, which would split it.", "The remaining notes are on the crystal's structure and ground state.", "r²SCAN puts Eu's filled 4f levels too high, which narrows the gap of a compound of divalent Eu or closes it, and its volume can be 5% too small. It also binds trivalent Eu too weakly, by about 0.6 eV for each Eu atom beyond its usual error, in our test against measurement.", "Beside the open 4f shell of trivalent Ce, Eu or Yb, the gap in r²SCAN usually opens at the 4f levels, and was 4 to 8 times too narrow in our tests on five oxides.", "r²SCAN can choose the wrong magnetic order, or give one to a crystal that really has none."], "caution": "The crystal's structure or ground state is in some doubt; see the notes after the results.", "structure": {"cell": {"a": 8.604}, "sites": [["Eu", "4a", 0, 0, 0], ["In", "4b", 0.5, 0.5, 0.5], ["F", "24e", 0.2589, 0, 0]], "relaxed_in": "r²SCAN", "starting_structure": "a calculated one from the Alexandria database"}, "values": {"sites": {"Eu": {"Vzz_1e21_V_per_m2": null}, "In": {"Vzz_1e21_V_per_m2": 0.23, "asymmetry": 0.0, "isotope": "115In", "quadrupole_coupling_size_MHz": 4.21, "highest_NQR_line_MHz": 0.702}, "F": {"Vzz_1e21_V_per_m2": 9.07, "asymmetry": 0.03, "Vzz_axis": "along ⟨100⟩ (along its bonds to Eu and In)"}}}, "ground_state": {"method": "r²SCAN", "program": "dft", "energy_above_hull_meV_per_atom": 68, "magnetic_order": "ferromagnetic", "kind_of_order_is_decided_in_this_method": false}, "notes_on_the_results": {"notes": ["In 10²¹ V/m², Vzz comes out as +1.84 (asymmetry 0.00) at Eu. That isn't given as a value, since the f shell isn't half full, and this calculation can't be relied on for which of its orbitals are filled.", "Among the atoms of F, Vzz lies along 3 different directions.", "By Löwdin's projections, F's p orbital along the axis of Vzz holds 1.79 electrons, and the two across it 1.92 each on average. These counts move charge from anions to cations, so they compare only between sites with like neighbours, and to about 0.03 electron. In our tests an imbalance of under 0.2 electron followed the gradient poorly.", "The remaining notes are on the crystal's structure and ground state.", "Its Eu has a moment of about 6 μB, which marks it as trivalent, or nearly so. The real trivalent ion has no moment in its ground state, since its orbital moment, which is left out here, cancels its spin. r²SCAN also puts its one empty majority-spin 4f level at or just above the Fermi level, which closes any real gap or makes it far too narrow.", "The magnetic order is undecided, since the lowest states are too close to rank with confidence.", "The gap depends on the order: in r²SCAN and on the same k-points, another state, with opposed spins and no net moment, has a gap that is 0.07 eV wider.", "A distortion to a lower symmetry strains the crystal by up to 1.6% and shifts atoms by up to 0.02 Å, which is averaged out in the structure that is given."]}, "run_times": {"this_property": ["r²SCAN single point with electric field gradients (8 atoms, 6×6×6 k-mesh, spin-polarised): 28 s on 4 vCPUs (Intel Xeon).", "r²SCAN single point (8 atoms, 6×6×6 k-mesh, spin-polarised): 31 s on 4 vCPUs (Intel Xeon).", "Together these used 3.9 vCPU-minutes."]}}